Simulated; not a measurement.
{"formula": "Zr2Mn3Fe", "space_group": "C2", "property": "relaxed structure and formation energy", "method": {"name": "r²SCAN", "program": "dft", "known_error": "On magnetic metals in our tests, it missed measured formation enthalpies by 0.08 eV per atom and volumes by 2% on average. Its competing phases and elements may have used any of our builds. Put on one zero, their energies agreed within 0.13 meV per atom in nine of ten, but about one magnetic run in fifty ended in another state."}, "notes": ["A learned potential took the relaxation's first steps, and DFT finished it. No distortion of lower symmetry was looked for, except any that an order of spins or orbitals brings, so the crystal may be unstable against one.", "The hull is built from a list of measured and predicted phases of these elements, in the same method. Most of those were relaxed by a learned potential and then loosely by DFT, which in a few left the potential's cell as it was.", "In our tests the cohesive energies of 22 transition metals missed by 0.4 eV per atom on average, and a compound carries its elements' errors in proportion.", "The states at the Fermi level are averaged over about 0.1 eV.", "A label such as Mn1 counts that element's sites, in the structure's order.", "The formation energy is relative to ω-Zr (lower in r²SCAN than its usual form), antiferromagnetic δ-Mn (lower in r²SCAN than its usual form) and ferromagnetic bcc Fe.", "r²SCAN puts the magnetic metals Cr, Fe and Co too low in energy beside many of their compounds, so one that has been made can seem unstable, most of all where that element is among its competing phases. In our tests, the formation energies of CoSb, Co₂P, Zr₂Co, HfCo₂, FeGe, FeSi and Cr₃Si lay about 0.1 to 0.2 eV per atom above measured ones, but those of Pt's alloys with Cr or Fe (CrPt₃, FePt, FePt₃ and Fe₃Pt) lay about as far below.", "r²SCAN can give a metal moments that are too large, or that the real one lacks, and can choose the wrong order.", "r²SCAN's large moments on Mn made several metals' volumes over 5% too large in our tests."], "caution": "Some of these results are doubtful; see the notes after them.", "structure": {"cell": {"a": 8.918, "b": 5.068, "c": 5.146, "beta": 124.9}, "sites": [["Zr", "4c", 0.1272, 0, 0.8762], ["Mn", "2a", 0, 0.4843, 0], ["Mn", "4c", 0.2473, 0.7112, 0.496], ["Fe", "2b", 0, 0.4713, 0.5]], "relaxed_in": "r²SCAN", "before_relaxation": {"source": "a calculated one from the Alexandria database", "space_group": "R-3m", "cell": {"a": 4.936, "c": 12.314}, "sites": [["Zr", "6c", 0, 0, 0.3759], ["Mn", "9d", 0.5, 0, 0.5], ["Fe", "3a", 0, 0, 0]]}}, "values": {"formation_energy_eV_per_atom": -0.104, "energy_above_hull_meV_per_atom": 74, "cohesive_energy_eV_per_atom": 4.39, "band_gap_eV": 0.0, "states_at_fermi_level_per_eV_per_atom": 0.98, "unenhanced_sommerfeld_coefficient_mJ_per_K2_per_mol_of_atoms": 2.3, "density_g_per_cm3": 7.02, "volume_Å3_per_atom": 15.89, "magnetic_order": "antiferromagnetic", "kind_of_order_is_decided_in_this_method": true, "net_moment_μB_per_formula_unit": 0.0, "dimensions_of_bonding": 3, "is_polar": true, "nearest_neighbours_Å": {"Mn–Mn": 2.5, "Mn–Fe": 2.53, "Zr–Fe": 2.87}, "neighbours": {"Zr": "3 Fe (1 at 2.87, 1 at 3.03 and 1 at 3.11 Å), 9 Mn at 2.92 to 3.10 Å and 4 Zr (2 at 3.11, 1 at 3.17 and 1 at 3.18 Å)", "Mn1": "4 Mn (2 at 2.50 and 2 at 2.65 Å), 2 Fe at 2.57 Å and 6 Zr (2 at 2.92, 2 at 3.01 and 2 at 3.06 Å) [icosahedron]", "Mn2": "4 Mn (1 at 2.50, 2 at 2.53 and 1 at 2.65 Å), 2 Fe at 2.53 and 2.60 Å and 6 Zr at 2.92 to 3.10 Å [icosahedron]", "Fe": "6 Mn (2 at 2.53, 2 at 2.57 and 2 at 2.60 Å) and 6 Zr (2 at 2.87, 2 at 3.03 and 2 at 3.11 Å) [icosahedron]"}, "lowest_mixture_of_other_formulas": [{"formula": "ZrMn2", "space_group": "P6_3/mmc", "share_of_atoms": 0.75, "formation_energy_eV_per_atom": -0.171, "structure_is_from": "the Materials Project"}, {"formula": "ZrFe2", "space_group": "Fd-3m", "share_of_atoms": 0.25, "formation_energy_eV_per_atom": -0.199, "structure_is_from": "the Materials Project"}], "energy_above_that_mixture_meV_per_atom": 74}, "notes_on_the_results": {"notes": ["The crystal's relaxation began in space group R-3m with 6 atoms in the primitive cell, and didn't keep that symmetry.", "Another structure of this formula, one built by analogy with a form of Zr₂V₃Fe, in space group R-3m, lies 8 meV per atom above the crystal.", "Against the structure on which the magnetic orders were first compared, the lowest one's relaxation strains the crystal by up to 2.9% and shifts atoms by up to 0.11 Å."]}, "run_times": {"relaxation_and_ground_state": ["The learned potential PET-OMat, first guess at the structure, which DFT may not use (6 atoms): 8 s on 4 vCPUs (AMD EPYC).", "r²SCAN single point, 2 runs (6 atoms, spin-polarised): 15 s (5×5×5 k-mesh) and 29 s (8×8×8 k-mesh, light settings) on 4 vCPUs (AMD EPYC).", "r²SCAN relaxation, 5 runs (spin-polarised): from 9 s (6 atoms, 7×7×7 k-mesh, 6 steps) to 52 s (12 atoms, 200 k-points, 6 steps) on 16 vCPUs (AMD EPYC), summing to 2.0 min.", "r²SCAN single point, 6 runs (spin-polarised): from 11 s to 38 s (both of those: 6 atoms, 8×8×8 k-mesh, light settings) on 4 vCPUs (AMD EPYC), summing to 2.5 min.", "r²SCAN single point, 10 runs (spin-polarised): from 16 s (12 atoms, 256 k-points, light settings) to 37 s (12 atoms, 512 k-points) on 16 vCPUs (AMD EPYC), summing to 3.9 min.", "r²SCAN single point with band energies (12 atoms, 512 k-points, bands at 338 k-points, spin-polarised): 78 s on 16 vCPUs (AMD EPYC).", "Together these used 2.2 vCPU-hours."]}}